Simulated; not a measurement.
{"formula": "CaRu2Ge2", "space_group": "I4/mmm", "property": "dilute substitutional solute", "of": {"solute": "Nb"}, "method": {"name": "r²SCAN supercell, relaxed in a fixed cell and corrected for its strain", "program": "dft", "known_error": "In pure non-magnetic metals, plain r²SCAN missed 22 measured heats of solution by 0.13 eV on average and up to 0.5, 32 changes of volume by 0.6 Å³ and up to 3.8, with transition metals' the worst, and 18 bindings with a vacancy by 0.07 eV and up to 0.2, and all three heats at saturation were 0.3 to 0.7 eV too high; no compound was checked."}, "notes": ["One atom of Nb took the place of one of Ge or Ru or Ca in a supercell of 50 atoms that repeats every 9.5 Å, and the atoms were relaxed in the fixed cell. Each of three unlike sites was calculated."], "caution": "Some of these results are doubtful; see the notes after them.", "values": {"replaces": "Ge", "heat_of_solution_from_its_element_eV": 0.4, "chemical_potential_of_the_replaced_atom_for_that_heat_from_its_element_eV": -1.0, "heat_of_solution_at_saturation_eV": 1.11, "change_of_volume_Å3_per_solute_atom": 5.2}, "structure": {"cell": {"a": 4.259, "c": 9.948}, "sites": [["Ca", "2a", 0, 0, 0], ["Ru", "4d", 0, 0.5, 0.25], ["Ge", "4e", 0, 0, 0.3662]], "relaxed_in": "r²SCAN", "starting_structure": "a calculated one from the Materials Project"}, "ground_state": {"method": "r²SCAN", "program": "dft", "energy_above_hull_meV_per_atom": 0, "magnetic_order": "none"}, "notes_on_the_results": {"notes": ["Its heat of solution on Ge is 0.40 eV, counted from bcc Nb (space group Im-3m). That is for the growth of the host that favours the solute most, with a chemical potential, counted from the element at 0 K, of −1.00 eV for Ge, in equilibrium with elemental Ru and solid CaRuGe from OQMD. The heat would be 0.78 eV on Ru and 0.82 eV on Ca, in the growth that favours each. So those differences needn't be site preferences. The Nb prefers the site of Ge to that of Ru by 0.94 eV where the host is grown poorest in Ge, the site of Ru to that of Ca by 0.41 eV where it is poorest in Ru, and the site of Ca to that of Ge by 0.03 eV where it is poorest in Ca. At saturation the heat on Ge is 1.11 eV, with chemical potentials, counted from the elements at 0 K, of −0.54 eV for Nb and −0.82 eV for Ge, in equilibrium with solid Nb₂Ru₃Ge₂ from OQMD, solid CaRuGe from OQMD and solid Nb₂Ru₅Ge from Alexandria. That heat depends on how stable solid Nb₂Ru₃Ge₂, solid CaRuGe and solid Nb₂Ru₅Ge really are, for which only a predicted structure was used. The higher the heat at saturation, the less dissolves.", "With the Nb on Ge, relaxing moves the nearest atoms: 4 Ru by 0.03 Å outwards; 1 Ge by 0.02 Å inwards. The Nb ends 0.04 Å off the site, and as nearest neighbours has 4 Ru at 2.43 Å and 1 Ge at 2.69 Å. By the cell's stress and the host's bulk modulus, each atom of Nb would swell the crystal by 5.2 Å³, or 29% of a mean atom's volume. The Nb has next to no moment.", "On Ru the Nb would change the volume by +3.8 Å³, and has 4 Ge at 2.58 Å and 4 Ru at 2.92 to 2.95 Å. On Ca it would change the volume by −4.5 Å³, ends 0.80 Å off the site, and has 4 Ru at 2.63 Å and 5 Ge at 2.90 to 3.10 Å.", "No site between the atoms was calculated. Each cell was relaxed again after the Nb had been pushed 0.3 Å off its place, so that no symmetry could hold it. That lowered the cell's energy by 0.61 eV for the lone Nb on Ca, and the results above are for that form. A lower form may still have been missed. Zero-point motion and the entropy of vibrations are left out.", "The remaining notes are on the crystal's structure and ground state.", "Learned potentials relaxed some other structures of this formula and put them higher, and DFT didn't calculate them, so one may still be lower."]}, "run_times": {"this_property": ["Choice of a supercell: 2 s on 16 vCPUs (AMD EPYC).", "r²SCAN single point, 3 runs (5 atoms, 1,800 k-points): 45 to 52 s each on 4 vCPUs (AMD EPYC), summing to 2.5 min.", "r²SCAN single point, 8 runs (50 atoms): from 64 s (18 k-points, spin-polarised) to 6.4 min (180 k-points, spin-polarised) on 16 vCPUs (AMD EPYC), summing to 26 min.", "r²SCAN relaxation in a fixed cell, 12 runs (50 atoms, 18 k-points): from 28 s (4 steps) to 3.6 min (spin-polarised, 8 steps) on 16 vCPUs (AMD EPYC), summing to 16 min.", "Together these used 11 vCPU-hours.", "Its runs, timed or not, include those on the perfect crystal, but not any shared ones behind its elements' energies and its competing phases."]}}